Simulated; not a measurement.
{"film": "porous organosilicate glass (SiCOH) with two methyl groups to three Si", "guest": "Ge", "charge": "0", "method": "Plane-wave PAW DFT in our DFT code, at Γ, in fixed periodic cells with one added atom of the guest. Many starts were proposed by a learned potential, and r²SCAN found every structure here, with a cutoff of 330 eV, coarse grids and a held total spin. Energies are single points at those structures, with a free spin and the program's search for lower electronic states, in r²SCAN, r²SCAN+rVV10 and PBEsol at 570 eV, and in HSE06 and DD-PBE0 at 510 eV. (The cutoffs are smooth, and the program's warnings quote their upper ends, 10% higher.) Another method may prefer another site, spin or path than r²SCAN's. DD-PBE0 is PBE0 with 1/ε∞ of exact exchange, here 0.54. A full shell with a wide gap was tested for a magnetic state only in r²SCAN. There is no spin–orbit coupling, and no thermal or zero-point term. A cell's highest filled and lowest empty Kohn–Sham levels are given where they lie at the guest, shifted for its images, which can put them outside the gap.", "cells": "The film is modelled by 5 periodic cells, with no surface, which were chosen from 12 for a low energy and a wide gap. Each was built from chosen groups, with no dangling bond, by Wooten, Winer and Weaire's bond switching on our own rough springs, at a chosen 1.12 g/cm³ and around a pore about 1 nm wide, so its chemistry is assumed, and a deposited film has more defects. The learned potential PET-MAD-S 1.6 then relaxed each, with or without a brief anneal, and kept whichever of 50 or more local disturbances lowered it, and r²SCAN+rVV10 relaxed it to zero stress. This record uses 3 of them.", "check_against_measurements": "This film and charge haven't been checked. In the method's main check, which it missed, singly charged ions' barriers in SiO₂ and As₂Se₃ were about a quarter too low. Six looser comparisons were from 56% too low to 31% too high, and four disputed or doubtful measurements were missed by factors of 2 to 9.", "known_errors": "Cells' barriers scatter by a median 21% of their mean. A missed chain leaves a barrier too high, and a missed site too low. Searched twice as hard from another seed, 11 barriers under 2.8 eV moved by a mean of 7% (37% at worst). Higher ones are usually too high: 11 moved by a mean of 12% (39% at worst), mostly downwards. The RPA, at r²SCAN's structures, differed from 113 full shells' barriers by a mean of 4%, and VASP's r²SCAN from 14 barriers by 1%. In cells four times as large, 9 barriers at charge +1 moved by a mean of 1.4%, and 3 other saddles weren't found again. Real films have rarer and deeper traps, and other defects, than a few small cells do.", "film_alone": {"atoms_in_a_cell": {"Si": 27, "C": 18, "O": 45, "H": 54}, "density_g_per_cm3": 1.29, "r²SCAN_permittivity_at_Γ_as_a_median_of_three_cells": {"static": 2.59, "optical": 1.85}, "gap_at_Γ_eV": {"r²SCAN": 6.39, "r²SCAN+rVV10": 6.26, "PBEsol": 5.65, "HSE06": 7.02, "DD-PBE0": 10.24}}, "definitions": "A cell's barrier is the highest top on the lowest chain of hops found that takes the guest from its lowest site to a site at least 10 Å away, and counts from the lowest site. The search, in r²SCAN, pulled the guest from the low sites in many directions, ran elastic bands between some of them, converged the saddles that mattered, and relaxed to both sides of each. The other methods were run only at the first site and r²SCAN's one or two highest tops, so they can miss their own highest. It's that atom's own barrier, with no field and no other defect. The charge is the whole cell's, and the barrier has no correction for its images. The film's strain energy is that of its atoms as they stand, with the guest taken away, over the untouched film. Its lasting change compares the last site with the first, each emptied and relaxed. Two of the film's atoms count as bonded up to 0.33 Å over their covalent radii's sum, unless both are Si, Ge, B or P and they share two or more N, O or C neighbours. A bond is listed as broken or made only if their distance also changes by over 0.5 Å, and a metal's contacts with metals, Si or Ge aren't listed.", "this_charge's_mean_energy_over_the_stablest_at_mid-gap_eV": {"r²SCAN": 0.0, "HSE06": 0.0}, "mean_barrier_eV": {"r²SCAN": 2.85, "r²SCAN+rVV10": 2.83, "PBEsol": 2.61, "HSE06": 2.86, "DD-PBE0": 3.21}, "methods_spread_percent_of_r²SCAN's": 21, "methods_agree_on_the_cells'_order": true, "rates": {"about": "log₁₀ of the rate a second of such a move, from each method's mean barrier, with an assumed prefactor of 10¹³ a second, no field, and the film and the charge unchanged. An error of 0.2 eV is 1.5 powers of ten at 400 °C.", "100 °C": {"r²SCAN": -25.5, "r²SCAN+rVV10": -25.2, "PBEsol": -22.3, "HSE06": -25.6, "DD-PBE0": -30.4, "r²SCAN's_slowest_and_fastest_cells": [-32.2, -16.0]}, "400 °C": {"r²SCAN": -8.3, "r²SCAN+rVV10": -8.2, "PBEsol": -6.5, "HSE06": -8.4, "DD-PBE0": -11.0, "r²SCAN's_slowest_and_fastest_cells": [-12.0, -3.1]}}, "by_cell": {"cell 1": {"search": "12 paths that a learned potential proposed, 261 pulls (50 of them drawing together atoms of the film that had lost a bond) and 16 bands met 231 sites and 51 converged saddles, in 19,375 force calls, of which the last 7,793 gained little or nothing.", "barrier_eV": {"r²SCAN": 3.07, "r²SCAN+rVV10": 3.06, "PBEsol": 2.84, "HSE06": 3.04, "DD-PBE0": 3.45, "r²SCAN in VASP 6.6.1": 3.05}, "r²SCAN": {"lowest_site": {"film's_bonds_changed": {"broken": {"C–H": 2}}, "neighbours_Å": "H 1.53, H 1.53, C 1.97, C 1.98", "guest's_Bader_charge_e": 1.44, "cell's_moment_μB": 0, "film's_strain_energy_eV": 9.6, "atoms_within_3.6_Å_of_the_guest_xyz": "H 0.39 0.11 -1.47; H -0.80 -1.29 0.19; C 1.63 -0.10 1.09; C -1.11 1.56 0.49; H 1.35 -0.53 2.06; H 2.32 -0.80 0.62; H -1.19 2.20 -0.39; H -2.12 1.22 0.75; H -2.71 -0.42 -1.23; Si -0.29 2.43 1.88; Si 2.43 1.55 1.35; H 1.14 -2.41 -1.84; O 1.26 2.68 1.45; O -0.32 1.46 3.19"}, "highest_top": {"distance_from_the_lowest_site_Å": 2.6, "film's_bonds_changed_since_then": {"made": {"C–H": 2}}, "neighbours_Å": "H 1.72, O 2.30", "guest's_Bader_charge_e": 0.25, "cell's_moment_μB": 0, "highest_filled_level": {"over_the_film's_valence_edge_eV": 4.14, "share_on_the_guest": 0.53}, "lowest_empty_level": {"over_the_film's_valence_edge_eV": 5.64, "share_on_the_guest": 0.58}, "film's_strain_energy_eV": 1.07, "atoms_within_3.6_Å_of_the_guest_xyz": "H -1.06 -1.24 0.56; O 0.96 -0.28 2.07; C -1.71 -0.66 1.56; H -2.51 0.04 1.34; Si -0.51 -0.11 2.83; H -2.15 -1.64 1.78; Si 2.37 -1.13 2.27; O 3.30 -0.61 1.05; H 0.97 -1.90 -2.87"}, "hops": [{"top_eV": 2.42, "neighbours_at_the_top_Å": "H 1.53, H 1.54, C 1.98", "next_site_eV": 0.92, "neighbours_there_Å": "H 1.60, C 2.02, O 2.44", "guest_moves_Å": 1.5, "film's_largest_move_Å": 2.6}, {"top_eV": 3.07, "neighbours_at_the_top_Å": "H 1.72, O 2.30", "next_site_eV": 2.39, "neighbours_there_Å": "O 2.41, O 2.46", "guest_moves_Å": 2.3, "film's_largest_move_Å": 1.7, "lesser_sites_passed": 1}, {"top_eV": 2.25, "neighbours_at_the_top_Å": "O 2.28", "next_site_eV": 2.02, "neighbours_there_Å": "O 1.83, Si 2.46", "guest_moves_Å": 4.3, "film's_largest_move_Å": 3.4, "lesser_sites_passed": 3}, {"top_eV": 2.37, "neighbours_at_the_top_Å": "O 2.12", "next_site_eV": 1.09, "neighbours_there_Å": "H 1.58, C 2.05, O 2.36", "guest_moves_Å": 1.8, "film's_largest_move_Å": 2.6, "lesser_sites_passed": 2}, {"top_eV": 1.41, "top_is": "the highest point of a pull or a band, as no saddle converged", "neighbours_at_the_top_Å": "H 1.60, C 2.00", "next_site_eV": 0.92, "neighbours_there_Å": "H 1.59, C 2.04, O 2.30", "guest_moves_Å": 3.3, "film's_largest_move_Å": 3.2}], "film's_bonds_changed_at_the_end": {"broken": {"C–H": 1}, "made": {"C–H": 2}}, "lasting_change_in_the_film_eV": 0.0}}, "cell 2": {"search": "10 paths that a learned potential proposed, 203 pulls (33 of them drawing together atoms of the film that had lost a bond) and 10 bands met 190 sites and 42 converged saddles, in 14,006 force calls, of which the last 7,750 gained little or nothing.", "barrier_eV": {"r²SCAN": 3.34, "r²SCAN+rVV10": 3.3, "PBEsol": 3.08, "HSE06": 3.39, "DD-PBE0": 3.83}, "r²SCAN": {"lowest_site": {"film's_bonds_changed": {"broken": {"C–H": 2}}, "neighbours_Å": "H 1.53, H 1.53, C 1.96, C 1.97", "guest's_Bader_charge_e": 1.45, "cell's_moment_μB": 0, "film's_strain_energy_eV": 9.62, "atoms_within_3.6_Å_of_the_guest_xyz": "H -0.57 0.16 -1.41; H -0.89 -0.99 0.76; C -0.08 1.73 0.92; C 1.84 -0.71 -0.12; H -1.12 1.87 1.24; H 2.51 0.10 0.15; H 2.03 -0.95 -1.17; H 0.14 2.52 0.20; H -1.15 -2.48 -1.35; Si 1.05 1.83 2.36; Si 2.21 -2.19 0.92; O 0.98 0.47 3.23"}, "highest_top": {"distance_from_the_lowest_site_Å": 0.7, "film's_bonds_changed_since_then": {"made": {"C–H": 2}}, "neighbours_Å": "H 1.67, O 2.27", "guest's_Bader_charge_e": 0.24, "cell's_moment_μB": 0, "highest_filled_level": {"over_the_film's_valence_edge_eV": 4.16, "share_on_the_guest": 0.5}, "lowest_empty_level": {"over_the_film's_valence_edge_eV": 5.74, "share_on_the_guest": 0.54}, "film's_strain_energy_eV": 1.37, "atoms_within_3.6_Å_of_the_guest_xyz": "H 1.09 -1.27 -0.05; O 1.03 0.53 1.95; C 2.29 -0.89 -0.54; H 2.71 0.08 -0.28; H -0.27 -2.40 -1.60; H 2.30 -1.05 -1.61; H 0.75 3.11 -0.20; Si 1.55 2.12 1.92; H -0.51 3.10 1.02; Si 1.53 -0.75 2.92; C 0.56 3.24 0.86"}, "hops": [{"top_eV": 2.88, "neighbours_at_the_top_Å": "H 1.53, H 1.55, C 1.97", "next_site_eV": 1.12, "neighbours_there_Å": "H 1.60, C 2.00", "guest_moves_Å": 1.9, "film's_largest_move_Å": 3.3, "lesser_sites_passed": 3}, {"top_eV": 2.34, "neighbours_at_the_top_Å": "H 1.75, H 1.76, C 2.02", "next_site_eV": 1.62, "neighbours_there_Å": "C 2.02, C 2.02", "guest_moves_Å": 1.5, "film's_largest_move_Å": 2.2}, {"top_eV": 2.39, "neighbours_at_the_top_Å": "H 1.72, H 1.73, C 2.04", "next_site_eV": 0.85, "neighbours_there_Å": "H 1.59, C 2.05, O 2.26", "guest_moves_Å": 1.0, "film's_largest_move_Å": 4.0, "lesser_sites_passed": 4}, {"top_eV": 3.34, "neighbours_at_the_top_Å": "H 1.67, O 2.27", "next_site_eV": 2.43, "neighbours_there_Å": "O 2.40", "guest_moves_Å": 2.2, "film's_largest_move_Å": 2.1, "lesser_sites_passed": 2}, {"top_eV": 3.26, "neighbours_at_the_top_Å": "H 1.71", "next_site_eV": 1.09, "neighbours_there_Å": "H 1.60, C 2.00", "guest_moves_Å": 10.1, "film's_largest_move_Å": 1.7, "lesser_sites_passed": 7}], "film's_bonds_changed_at_the_end": {"broken": {"C–H": 1}, "made": {"C–H": 2}}, "lasting_change_in_the_film_eV": 0.0}}, "cell 3": {"search": "10 paths that a learned potential proposed, 133 pulls (7 of them drawing together atoms of the film that had lost a bond) and 14 bands met 153 sites and 25 converged saddles, in 10,036 force calls, of which the last 4,162 gained little or nothing.", "barrier_eV": {"r²SCAN": 2.15, "r²SCAN+rVV10": 2.13, "PBEsol": 1.91, "HSE06": 2.15, "DD-PBE0": 2.35}, "r²SCAN": {"lowest_site": {"film's_bonds_changed": {"broken": {"C–H": 1}}, "neighbours_Å": "H 1.59, C 2.03, O 2.37", "guest's_Bader_charge_e": 0.85, "cell's_moment_μB": 0, "highest_filled_level": {"over_the_film's_valence_edge_eV": 2.29, "share_on_the_guest": 0.55}, "lowest_empty_level": {"over_the_film's_valence_edge_eV": 5.71, "share_on_the_guest": 0.57}, "film's_strain_energy_eV": 4.9, "atoms_within_3.6_Å_of_the_guest_xyz": "H 0.93 0.61 1.14; C -0.54 -1.57 1.17; O 2.03 -1.00 -0.73; H 0.33 -2.23 1.21; H -0.65 -1.18 2.19; O 0.28 -2.57 -1.84; Si 1.71 -1.89 -2.09; Si -2.04 -2.54 0.76; H -2.25 -0.65 -2.43; Si 3.40 -0.60 0.12; H 2.91 1.70 0.86"}, "highest_top": {"distance_from_the_lowest_site_Å": 0.2, "film's_bonds_changed_since_then": {"made": {"C–H": 1}}, "neighbours_Å": "H 1.72, O 2.37", "guest's_Bader_charge_e": 0.24, "cell's_moment_μB": 0, "highest_filled_level": {"over_the_film's_valence_edge_eV": 4.11, "share_on_the_guest": 0.51}, "lowest_empty_level": {"over_the_film's_valence_edge_eV": 5.66, "share_on_the_guest": 0.6}, "film's_strain_energy_eV": 1.08, "atoms_within_3.6_Å_of_the_guest_xyz": "H 0.12 -0.73 1.56; O 2.03 -1.06 -0.61; C -0.36 -1.91 1.43; H 0.43 -2.51 1.00; H -0.28 -2.00 2.52; Si 1.76 -1.98 -1.96; H 2.71 1.66 0.98; O 0.41 -2.83 -1.75; H -2.29 -0.83 -2.36; Si -1.98 -2.62 0.91; Si 3.36 -0.61 0.30"}, "hops": [{"top_eV": 2.15, "neighbours_at_the_top_Å": "H 1.72, O 2.37", "next_site_eV": 1.87, "neighbours_there_Å": "H 2.00, O 2.22", "guest_moves_Å": 0.9, "film's_largest_move_Å": 2.4, "lesser_sites_passed": 1}, {"top_eV": 1.37, "neighbours_at_the_top_Å": "none (the nearest is H at 2.47)", "next_site_eV": 1.03, "neighbours_there_Å": "O 2.25", "guest_moves_Å": 6.6, "film's_largest_move_Å": 0.9, "lesser_sites_passed": 1}, {"top_eV": 1.37, "top_is": "the highest point of a pull or a band, as no saddle converged", "neighbours_at_the_top_Å": "O 2.40", "next_site_eV": 1.12, "neighbours_there_Å": "O 2.34", "guest_moves_Å": 3.1, "film's_largest_move_Å": 0.3, "lesser_sites_passed": 1}], "film's_bonds_changed_at_the_end": {"made": {"C–H": 1}}, "lasting_change_in_the_film_eV": 0.0}}}, "run_times": ["further relaxations at one charge, in r²SCAN at the searches' cutoff, in our DFT code, 3 runs (145 atoms): 1,850 to 5,068 s each on 8 vCPUs (AMD EPYC, Intel Xeon).", "a stretch of the search for hops, in r²SCAN at the searches' cutoff, in our DFT code, 13 runs (145 atoms): 1,136 to 8,935 s each on 16 vCPUs (AMD EPYC 9755, Intel Xeon, Intel Xeon 6975P-C).", "searches for saddles and their ends with a learned potential, and not DFT, 6 runs (145 atoms): 441 to 1,067 s each on one shared H100.", "saddles from proposed paths, in r²SCAN at the searches' cutoff, in our DFT code, 3 runs (145 atoms): 9,675 to 25,929 s each on 8 vCPUs (AMD EPYC, Intel Xeon).", "single points in r²SCAN, with the search for lower states, in our DFT code, 8 runs (144 to 145 atoms): 250 to 2,314 s each on 8 vCPUs (AMD EPYC 9755).", "single points in r²SCAN, then r²SCAN+rVV10, then PBEsol, with the search for lower states, in our DFT code, 7 runs (145 atoms): 152 to 719 s each on 8 vCPUs (AMD EPYC 9755).", "single points in HSE06, then DD-PBE0, with the search for lower states, in our DFT code, 7 runs (145 atoms): 34 to 81 s each on one H100.", "relaxations of the film with the guest taken out, in r²SCAN at the searches' cutoff, in our DFT code, 3 runs (144 atoms): 296 to 984 s each on 4 vCPUs (AMD EPYC 9755)."]}